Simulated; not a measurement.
{"material": "amorphous Sb₃₂Te₅₅Se₁₃", "nominal_atomic_percent": {"Sb": 32.0, "Se": 13.0, "Te": 55.0}, "how_its_cells_were_made": "A learned potential (a NEP) cooled 6 melts of about 100 atoms (starting temperature 1200 K) at 0.7 to 2.1 K/ps, under 0.3 GPa, and another, PET-MAD, annealed them. VASP, in r²SCAN+rVV10 without spin, then relaxed each glass's atoms and volume at 0 K. The melts were cooled under a load, which was chosen to bring six trial glasses near their measured densities. So fast a quench leaves more disorder than a real glass has, and the composition may really crystallise or unmix.", "cell": "Number 2 of 4. One cell's values scatter about the glass's.", "atoms_in_the_cell": {"Sb": 32, "Se": 13, "Te": 55}, "structure": {"method": "A learned potential's quench, last relaxed in r²SCAN+rVV10 by our DFT code.", "cubic_cell_side_angstrom": 15.143, "positions_angstrom": {"Sb": [[4.53, 10.07, 4.95], [9.89, 8.71, 12.1], [4.12, 1.7, 7.22], [7.87, 9.81, 2.97], [14.53, 6.2, 5.43], [8.18, 3.39, 0.64], [2.91, 4.24, 0.27], [12.91, 3.41, 6.93], [6.11, 13.56, 8.01], [11.38, 0.1, 12.26], [15.03, 1.54, 10.0], [6.25, 6.17, 13.6], [14.12, 10.44, 10.04], [0.12, 7.35, 1.08], [5.99, 9.16, 8.88], [11.35, 2.49, 2.59], [2.31, 8.37, 9.46], [3.64, 14.9, 3.84], [8.22, 14.74, 1.94], [3.58, 11.71, 12.05], [5.34, 13.29, 0.14], [1.98, 6.16, 4.02], [0.81, 5.78, 12.43], [9.43, 1.13, 9.31], [12.4, 8.12, 7.55], [3.21, 0.44, 12.79], [3.58, 4.6, 10.67], [8.02, 5.63, 10.52], [1.14, 13.22, 0.4], [11.59, 11.67, 0.98], [13.5, 3.76, 14.8], [6.26, 6.26, 4.97]], "Se": [[13.59, 3.91, 4.5], [13.98, 11.11, 1.95], [11.49, 4.66, 1.0], [5.46, 8.63, 2.95], [13.68, 6.16, 13.7], [5.15, 13.9, 12.32], [11.89, 0.03, 9.72], [1.0, 4.5, 2.13], [1.56, 8.51, 2.97], [8.87, 0.5, 11.82], [1.28, 3.41, 13.43], [8.77, 8.01, 9.78], [8.8, 5.75, 13.07]], "Te": [[5.56, 12.95, 3.07], [6.95, 10.6, 6.32], [14.73, 9.88, 14.93], [2.78, 0.36, 0.57], [12.79, 11.56, 5.3], [0.46, 11.6, 6.52], [6.26, 1.32, 0.74], [7.38, 9.53, 13.3], [10.37, 11.83, 3.49], [14.31, 1.29, 2.08], [1.26, 13.58, 12.35], [13.11, 7.86, 3.55], [2.61, 6.96, 14.55], [1.06, 9.48, 11.83], [6.69, 11.04, 10.99], [6.11, 5.45, 1.17], [9.23, 13.64, 8.1], [12.21, 2.87, 12.42], [11.33, 8.9, 0.24], [12.69, 7.77, 10.28], [1.39, 13.21, 3.33], [10.52, 4.44, 9.83], [4.51, 3.97, 4.18], [13.71, 14.54, 4.13], [13.86, 14.76, 15.11], [6.15, 0.97, 9.26], [12.76, 11.78, 12.15], [5.46, 3.55, 12.6], [8.72, 8.06, 0.88], [2.69, 1.55, 9.84], [4.09, 7.62, 6.36], [1.71, 2.51, 5.6], [4.56, 7.42, 11.03], [7.75, 14.29, 5.82], [10.96, 15.1, 4.56], [7.27, 4.92, 7.37], [10.49, 5.47, 7.22], [10.29, 0.98, 0.44], [14.96, 1.08, 7.14], [1.17, 5.37, 8.45], [8.14, 12.61, 0.07], [8.67, 3.32, 3.44], [0.15, 8.93, 7.23], [4.49, 4.6, 7.94], [3.62, 10.78, 8.58], [14.38, 4.31, 10.15], [6.19, 1.92, 5.11], [9.05, 8.31, 5.16], [3.45, 13.99, 6.57], [10.21, 11.43, 11.17], [11.58, 10.88, 7.72], [10.73, 6.43, 3.86], [0.44, 12.87, 8.95], [10.51, 2.12, 6.3], [3.87, 10.92, 14.8]]}}, "density": {"method": "The volume that VASP's r²SCAN+rVV10 gave after the learned potential's quench.", "known_error": "It was about 4% under the measured density in 32 chalcogenide glasses and films.", "g_per_cm3": 5.71}, "thermal_conductivity": {"method": "Calculated by the harmonic theory of Allen and Feldman, in r²SCAN+rVV10 without spin, by our plane-wave PAW DFT code. That relaxed the cell's atoms again at its volume, to 0.003 eV/Å, and found its force constants by perturbation theory, at 300 eV and Γ. They were interpolated to 4×4×4 wavevectors. The long-ranged forces of the Born charges are left out in this cell, where the filled and empty levels at that k-point, which may be a defect's, lie within 0.5 eV, and the levels there are smeared by 0.05 eV. A mode's diffusivity sums its couplings to the others by the heat flux, and we gave that sum's delta function a Gaussian's standard deviation of 0.27 meV, which is four spacings of the lower half of the modes. The modes have Bose–Einstein statistics, and the structure is frozen at every temperature. Anharmonicity, the long free paths of sound waves, any electrons' heat and a film's interfaces are left out.", "known_error": "It usually reads low, and it failed its check on changes. For about 35 chalcogenide glasses and films at room temperature, it gave a median of about 0.75 of the measured value, and 0.6 to 1.15 for eight in ten. Most bulk selenides read about 0.7, as did Ge₂Sb₂Te₅, the best-measured film, while one laboratory's films and two Te-rich glasses mostly read high. It followed the changes among bulk Ge–Ga–Se glasses, but among like tellurides it did worse than assuming none. Other temperatures are unchecked, and many such glasses soften or crystallise below 600 K.", "at_300_k_w_per_m_k": 0.145, "along_x_y_and_z_at_300_k_w_per_m_k": [0.168, 0.119, 0.149], "by_temperature_w_per_m_k": {"100 K": 0.136, "150 K": 0.141, "200 K": 0.144, "250 K": 0.145, "300 K": 0.145, "400 K": 0.146, "500 K": 0.146, "600 K": 0.146}}, "notes_on_the_results": {"remarks": ["1 of the 6 melts showed Bragg peaks at first, and ended amorphous only when cooled again, faster.", "2 of the 6 melts ended with crystallites or stacked layers, and are left out."]}, "run_times": ["r²SCAN+rVV10 relaxation, perturbation theory and Allen–Feldman sums in our DFT code (100 atoms): 3,839 s on 16 vCPUs (AMD EPYC)."]}